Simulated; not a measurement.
{"formula": "Ba3Pd4In2", "space_group": "C2/m", "property": "electric field gradients and quadrupole couplings", "method": {"name": "r²SCAN", "program": "our DFT code", "known_error": "In our tests on 74 crystals, 83 quadrupole couplings of various elements lay typically 10% from the measured ones, and within 25% four times in five, though small ones can be far off."}, "notes": ["The gradients are for atoms at rest. Vzz is the tensor's principal value of largest size. A coupling is the size of eQVzz/h, for the isotope's tabulated quadrupole moment Q (Stone, IAEA, INDC(NDS)-0833, 2021). A site's number counts its element's sites in the structure's order.", "Spin–orbit coupling is left out, which can move the gradients at and beside In. In our tests it moved some heavy elements' by next to nothing, and Bi's in Bi₂Se₃ by over half."], "caution": "Some of these results are doubtful; see the notes after them.", "values": {"sites": {"Ba1": {"Vzz_1e21_V_per_m2": -7.85, "asymmetry": 0.51, "isotope": "137Ba", "quadrupole_coupling_size_MHz": 44.8, "highest_NQR_line_MHz": 23.3}, "Ba2": {"Vzz_1e21_V_per_m2": 4.67, "asymmetry": 0.2, "isotope": "137Ba", "quadrupole_coupling_size_MHz": 26.6, "highest_NQR_line_MHz": 13.4}, "Pd1": {"Vzz_1e21_V_per_m2": 3.97, "asymmetry": 0.93, "isotope": "105Pd", "quadrupole_coupling_size_MHz": 63.3, "highest_NQR_line_MHz": 16.9}, "Pd2": {"Vzz_1e21_V_per_m2": 9.05, "asymmetry": 0.41, "isotope": "105Pd", "quadrupole_coupling_size_MHz": 144, "highest_NQR_line_MHz": 42.0}, "In": {"Vzz_1e21_V_per_m2": -7.01, "asymmetry": 0.42, "Vzz_axis": "towards a neighbouring Pd", "isotope": "115In", "quadrupole_coupling_size_MHz": 131, "highest_NQR_line_MHz": 21.5}}}, "structure": {"cell": {"a": 12.432, "b": 4.584, "c": 9.231, "beta": 111.43}, "sites": [["Ba", "2a", 0, 0, 0], ["Ba", "4i", 0.3737, 0, 0.2932], ["Pd", "4i", 0.0936, 0, 0.4343], ["Pd", "4i", 0.2814, 0, 0.926], ["In", "4i", 0.325, 0, 0.6549]], "relaxed_in": "r²SCAN", "starting_structure": "a calculated one from the Alexandria database"}, "ground_state": {"method": "r²SCAN", "program": "our DFT code", "energy_above_hull_meV_per_atom": 51, "magnetic_order": "none"}, "notes_on_the_results": {"notes": ["By Löwdin's projections, In's p orbital along the axis of Vzz holds 0.70 electrons, and the two across it 0.62 each on average. These counts move charge from anions to cations, so they compare only between sites with like neighbours, and to about 0.03 electron. In our tests an imbalance of under 0.2 electron followed the gradient poorly.", "The gradient at Pd1 and Pd2 is what is left of large parts that cancel. In our repeats of gradients over 0.3 × 10²¹ V/m² that passed our other checks, our DFT code's and VASP's sizes differed by over a quarter at 3 of 36 sites of Pd and 12 of 55 of Pt.", "At Ba1, Ba2, Pd1 and Pd2, a coarser mesh of k-points may change the gradient by up to a quarter, or by 0.04 × 10²¹ V/m² where it is small.", "Where the asymmetry is near 1, Vzz's sign and axis say little.", "The remaining notes are on the crystal's structure and ground state.", "Another structure of this formula, one from Alexandria in space group C2/m too but with its atoms arranged differently, lies 39 meV per atom below the crystal."]}, "run_times": {"this_property": ["Our DFT code, r²SCAN single point with electric field gradients, 2 runs (9 atoms): 22 s (1,728 k-points) and 37 s (800 k-points) on 16 vCPUs.", "Our DFT code, r²SCAN single point (9 atoms, 480 k-points): 19 s on 16 vCPUs (AMD EPYC).", "Together these used 21 vCPU-minutes."]}}